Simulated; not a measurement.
{"formula": "La2MgO4", "space_group": "I4/mmm", "property": "Bader charges", "method": {"name": "r²SCAN, with Bader's analysis of the density", "program": "our DFT code", "known_error": "In our tests on over 100 crystals, our DFT code's and VASP's mean charges of an element differed by 0.01 e in the median, and by about 0.3 e at most, in perchlorates, where our DFT code's match a calculation with all the electrons."}, "notes": ["Sites are numbered by element in the order of the structure's list, and are given only where an element's atoms differ by 0.05 e or more.", "A Bader charge is not an oxidation state: in a salt it's usually smaller, and in an alloy it also counts how the atoms share the space.", "Our own script averages the atoms' charges, and gives any maximum of the density on a bond between two like atoms of a non-metal or metalloid to those atoms.", "The remaining notes are on the crystal's structure and ground state.", "The gap in r²SCAN is typically 20 to 30% too narrow, by our tests."], "caution": "The crystal's structure or ground state is in some doubt; see the notes after the results.", "values": {"mean_charges_e": {"La": 2.09, "Mg": 1.74, "O": -1.48}, "charges_of_unlike_sites_e": {"O1": -1.51, "O2": -1.45}, "mean_basin_volumes_Å3": {"La": 18.2, "Mg": 4.2, "O": 13.6}}, "structure": {"cell": {"a": 3.892, "c": 12.539}, "sites": [["La", "4e", 0, 0, 0.363], ["Mg", "2a", 0, 0, 0], ["O", "4c", 0, 0.5, 0], ["O", "4e", 0, 0, 0.1773]], "relaxed_in": "r²SCAN", "starting_structure": "a calculated one from the Alexandria database"}, "ground_state": {"method": "r²SCAN", "program": "our DFT code", "energy_above_hull_meV_per_atom": 42, "magnetic_order": "none"}, "notes_on_the_results": {"notes": ["The remaining notes are on the crystal's structure and ground state.", "Another structure of this formula, one from the Materials Project in space group Cmce, lies 7 meV per atom below the crystal."]}, "run_times": {"this_property": ["Our DFT code, r²SCAN single point with Bader charges (7 atoms, 400 k-points): 7 s on 4 vCPUs (AMD EPYC)."]}}